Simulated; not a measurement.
{"formula": "Cu4AgAu", "space_group": "F-43m", "property": "Mössbauer parameters", "of": {"nucleus": "197Au"}, "method": {"name": "r²SCAN", "program": "dft", "known_error": "In our tests on ten salts, and no alloy, its splittings missed the measured ones by 0.4 mm/s on average, and by as much where they were small."}, "notes": ["The parameters are for atoms at rest. They are calculated with harder PAW data than usual. Velocities are for the γ ray of 77.3 keV.", "The values leave out spin–orbit coupling."], "structure": {"cell": {"a": 6.867}, "sites": [["Cu", "16e", 0.625, 0.625, 0.625], ["Ag", "4a", 0, 0, 0], ["Au", "4c", 0.25, 0.25, 0.25]], "relaxed_in": "r²SCAN", "starting_structure": "a calculated one from the Alexandria database"}, "values": {"sites": {"Au": {"isomer_shift_mm_per_s": null, "quadrupole_splitting_mm_per_s": 0}}}, "ground_state": {"method": "r²SCAN", "program": "dft", "energy_above_hull_meV_per_atom": 64, "magnetic_order": "none"}, "notes_on_the_results": {"notes": ["At Au the isomer shift comes out as +0.72 mm/s.", "By Löwdin's projections, Au's d orbitals hold 9.78 electrons. These counts move charge from anions to cations, so they compare only between sites with like neighbours, and to about 0.03 electron.", "The isomer shift is against a source in Pt, from the density at the nucleus by a straight line that is fitted to the measured shifts of 12 sites. It misses those by nearly a fifth of their range, so the shift isn't given as a value."]}, "run_times": {"this_property": ["r²SCAN single point with electric field gradients, 2 runs (6 atoms, 800 eV cutoff): 32 s (13×13×13 k-mesh) and 35 s (17×17×17 k-mesh) on 4 vCPUs (AMD EPYC).", "r²SCAN single point (6 atoms, 10×10×10 k-mesh): 8 s on 4 vCPUs (AMD EPYC).", "Together these used 5.0 vCPU-minutes."]}}